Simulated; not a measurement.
{"formula": "CaTa2O6", "space_group": "P4_2/mnm", "property": "lattice thermal conductivity", "of": {"temperature_K": 600}, "method": {"name": "the phonons' Boltzmann equation with three-phonon, four-phonon and isotope scattering, and wave-like tunnelling between branches, on forces from r²SCAN", "program": "The DFT code, phono3py 4.13 and FourPhonon 1.3, with our own scripts for the force constants", "known_error": "In our tests near 300 K, some in PBEsol, crystals that were too anharmonic for this method or had imaginary modes came out at 0.3 to 4 times the measured value."}, "notes": ["The crystal is taken as perfectly ordered, and any mixing of its elements on one kind of site, as in a solid solution, would usually lower the conductivity, and greatly if their masses differ widely.", "Wavevectors q are in the reciprocal axes of the conventional cell.", "The values leave out spin–orbit coupling.", "The remaining notes are on the crystal's structure and ground state.", "In a wide-gap oxide of Ti, V, Nb, Ta, Mo or W, the gap in r²SCAN is typically 0 to 15% below the measured edge of absorption, by our tests."], "caution": "Some of these results are doubtful; see the notes after them.", "structure": {"cell": {"a": 4.864, "c": 9.561}, "sites": [["Ca", "2a", 0, 0, 0], ["Ta", "4e", 0, 0, 0.3327], ["O", "4f", 0.3246, 0.3246, 0], ["O", "8j", 0.2874, 0.2874, 0.3084]], "relaxed_in": "r²SCAN", "starting_structure": "a guess, made by putting other elements into another crystal's structure, and relaxing or resizing it with learned potentials"}, "values": {"conductivity_W_per_m_K": null}, "ground_state": {"method": "r²SCAN", "program": "dft", "energy_above_hull_meV_per_atom": 75, "magnetic_order": "none"}, "notes_on_the_results": {"notes": ["The conductivity isn't settled, since at 600 K the calculated widths of its phonons are on average 8.2% of their frequencies, and we trust this perturbation theory only up to 8%. The fitted force constants give no imaginary phonon.", "The solution itself came to 3.07 W/(m K), as a mean over directions. That and the figures below may be far off, and count as no values. In our tests, crystals that were too anharmonic mostly came out at 0.4 to 0.9 times their measured conductivities, but CuI at 4 times. The force constants were fitted to the forces in 66 randomly displaced supercells, with Born charges found by perturbation theory with r²SCAN.", "By direction, the solution came to 3.14 W/(m K) in the plane of a and b, and 2.93 along c.", "The heat capacity is 3.05 MJ/(m³ K). In displacements as large as classical thermal motion's, the cubic forces are 20% of the harmonic ones. The strongest bonds set that figure, which says little of a loosely held atom. Over all the modes, most of which carry little heat, the phonons' widths are on average 8.2% of their frequencies. Four-phonon collisions make 24% of the scattering of those that carry the heat.", "Half of the heat is carried by phonons below 73 cm⁻¹, and nine tenths below 291, in a spectrum that reaches 877. Half is carried by free paths of over 5.6 nm, in modes that hold 1.5% of the heat capacity. Half is carried by phonons that are faster than 2.8 km/s, and half by those that live longer than 1.7 ps. These medians follow whichever modes still carry the heat, so more scattering can raise them.", "By frequency, in steps of 50 cm⁻¹ from zero, the shares of the heat are 26, 43, 11, 4, 4, 4, 2, 2 and 2%, with 4% above 450. By branch, counted from the lowest at each wavevector, the first 6 carry 20, 13, 13, 6, 14 and 4%, and the other 48 together 29%.", "These are the 8 modes with the largest shares of the heat on this mesh of 405 wavevectors, each with its number of equivalent wavevectors, its frequency, speed and lifetime, and their joint share: branch 5 at q = (0, 0, 1/5), ×2, 52 cm⁻¹, 7.2 km/s, 13 ps, 4.8%; branch 1 at q = (1/9, 0, 1/5), ×8, 37 cm⁻¹, 3.4 km/s, 15 ps, 4.5%; branch 1 at q = (1/9, 0, 0), ×4, 21 cm⁻¹, 2.8 km/s, 34 ps, 4.3%; branch 3 at q = (1/9, 0, 0), ×4, 44 cm⁻¹, 5.5 km/s, 5.6 ps, 2.7%; branch 3 at q = (2/9, 1/9, 0), ×8, 51 cm⁻¹, 5.5 km/s, 3.3 ps, 2.0%; branch 3 at q = (2/9, 1/9, 1/5), ×16, 67 cm⁻¹, 4.1 km/s, 3.1 ps, 2.0%; branch 2 at q = (1/9, 1/9, 0), ×4, 30 cm⁻¹, 2.8 km/s, 19 ps, 2.0%; branch 5 at q = (1/9, 0, 1/5), ×8, 67 cm⁻¹, 5.3 km/s, 2.4 ps, 1.7%. The modes nearest Γ also stand for the longer waves that the mesh misses, so their shares, and those of the lowest frequencies, depend on the mesh. The four-phonon rates are sampled at random, so the lifetime and share of a mode that is scattered mostly that way can be far off.", "It would be 28% higher without four-phonon scattering, the same with one isotope of each element, and 1% lower by relaxation times, which treat every collision as resisting the flow. Tunnelling between modes gives 28% of it, or 0.85 W/(m K), which is left out of the shares of the heat above. Our own correction for the longest sound waves, which phono3py's mesh samples poorly, gives 9% of the conductivity. In grains of 100 nm, whose walls scatter every phonon, it is 2.73 W/(m K), or 89% as much. That includes 0.85 W/(m K) of tunnelling, which was calculated again with the walls' scattering added to the modes' widths. Of the heat in those grains, tunnelling aside, half is carried below 83 cm⁻¹ and nine tenths below 308, and the lowest three branches carry 42%. With tunnelling, the conductivity within such a grain is 2.83 W/(m K) along a, 2.83 along b and 2.52 along c. Tunnelling isn't calculated again for the mean values without four-phonon scattering and with one isotope of each element, but is held at 0.85 W/(m K).", "By the fitted force constants, the lowest optical mode at Γ is 48 cm⁻¹, moving the atoms mostly perpendicular to c, with 99% of its kinetic energy on Ta; and the lowest mode of the waves that double the cell, at Z, is 35 cm⁻¹, moving the atoms mostly perpendicular to c, with 84% of its kinetic energy on Ta and 10% on O. Under 40 cm⁻¹ the fit can be off by tens of cm⁻¹, and can hide a weak instability. A mode can be low because its atoms are heavy, so these shares needn't show which atom is held most loosely.", "At 600 K its phonons are strongly damped. Heat then also shifts their frequencies, which is left out, and can change the value by a third or more.", "A separate calculation of its harmonic spectrum, by frozen waves, found no imaginary mode at its own wavevectors.", "The remaining notes are on the crystal's structure and ground state.", "The crystal lies 75 meV per atom above another structure of this formula, a measured one (COD 9012587) in space group Pnma."]}, "run_times": {"this_property": ["Drawing of randomly displaced supercells: 2 s on 4 vCPUs (AMD EPYC).", "r²SCAN single point, 66 runs: from 9 s (72 atoms, 4 k-points) to 53 s (72 atoms, 6 k-points) on 16 vCPUs (Intel Xeon), summing to 22 min.", "r²SCAN single point, 4 runs: from 13 s to 23 s (both of those: 90 atoms, 2 k-points) on 4 vCPUs, summing to 62 s.", "r²SCAN DFPT permittivity and Born charges with their ground state (18 atoms, 75 k-points, further k-points of its own for the field's response): 16 s on 16 vCPUs (Intel Xeon).", "phono3py and FourPhonon, phonon Boltzmann transport with three-phonon scattering and randomly sampled four-phonon processes, after a fit of force constants to given forces (18 atoms, 405 three-phonon q-points): 2.5 min on 16 vCPUs (AMD EPYC).", "Together these used 6.6 vCPU-hours."]}}